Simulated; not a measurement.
{"material": "amorphous Ti₀.₈Hf₀.₂O₁.₂₂N₀.₅₂ on Si", "family": "amorphous insulators on silicon, germanium and other cubic channels", "design": {"channel": "Si", "host": "Ti", "guest": "Hf", "share": 0.2, "nitrogen": 0.3}, "what": "one cell of amorphous Ti₀.₈Hf₀.₂O₁.₂₂N₀.₅₂", "formula": "Hf8Ti31N20O48", "method": "Quenched from the melt with the learned potential PET-MAD, which also gave the vibrations, and relaxed with its cell in r²SCAN (our DFT code). The gap with vibrations is from one snapshot, so its difference from the gap at rest is noisy. A gap is at Γ. It passes over one filled level for every 20 anions, and up to as many empty ones that are spread over fewer than ten atoms. Our DFT code is version 0.2.0, and VASP is version 6.6.1, in our patched build r10. PET-MAD gives forces in two ways, as the gradient of its energy and by a quicker direct prediction, which needn't agree with it. This cell was quenched with the gradient, and the glasses in the method's own check against measurements with the direct forces. The optical permittivity is from r²SCAN in VASP.", "check_against_measurements": {"summary": "This method failed its check, against internal photoemission from one group on 12 channels and photoemission from seven groups on silicon. Between channels, a change in the insulator's conduction edge over the channel's valence edge was 0.68 eV off (root mean square), where 0.5 was allowed and predicting no change gives 0.70. A change of insulator was 0.69 eV off for electrons, against 0.64, and 0.87 for holes, against 0.92. Without silica, both were about twice as far off as predicting no change. Against internal photoemission, the conduction edges of insulators other than silica lay 0.5 eV too low on silicon, on average, and 0.5 eV too high on germanium. Barriers for holes were 0.7 eV too high on average, and Al₂O₃'s and HfO₂'s on silicon 0.9 to 2.3 eV too high. Nine of the alloy channels weren't compared, SiGe among them. The channel's gap, which the barrier for electrons subtracts, is unchecked, as are the density, the permittivity and the bonds.", "properties": {}}, "caveats": ["By our own rule, a cell is partly crystallised if its cations' strongest Bragg peak is over half a perfect crystal's. Glassy ones have 0.15 to 0.4 of it, and some lie between.", "The hybrid's gaps of these glasses can miss those of real films by about 2 eV either way. Silica's is 9.9 eV against a measured 8.9 (Afanas'ev and Stesmans, 2000)."], "quench_ps": 13.8, "partly_crystallised": false, "density_g_cm3": 4.879, "optical_permittivity_zz": 6.231, "gap_ev": {"r2scan": 2.361, "hse06": 3.276, "dielectric_dependent_pbe0": 3.309, "dielectric_dependent_pbe0_with_vibrations": 3.044}, "cations": {"Hf": {"anions_around": 6.0, "median_bond_angstrom": 2.096}, "Ti": {"anions_around": 5.419, "median_bond_angstrom": 1.96}}, "largest_force_left_ev_angstrom": 0.029, "structure_from_learned_potential": {"lattice_angstrom": [[11.043, 0.0, 0.0], [0.0, 11.043, 0.0], [0.0, 0.0, 11.043]], "sites_fractional": [["O", 0.5475, 0.2928, 0.3909], ["O", 0.6397, 0.9453, 0.2547], ["N", 0.1144, 0.2136, 0.0706], ["O", 0.377, 0.3912, 0.6188], ["N", 0.6579, 0.584, 0.9511], ["N", 0.2869, 0.1656, 0.5871], ["Ti", 0.9468, 0.7917, 0.0907], ["Ti", 0.8574, 0.6086, 0.6632], ["Ti", 0.5222, 0.6794, 0.9693], ["O", 0.4373, 0.6581, 0.4086], ["Ti", 0.1455, 0.2288, 0.9022], ["O", 0.6357, 0.7843, 0.4842], ["N", 0.1087, 0.4386, 0.2319], ["Ti", 0.6554, 0.9406, 0.0805], ["Ti", 0.2287, 0.3056, 0.6589], ["O", 0.4546, 0.5071, 0.8882], ["Ti", 0.4545, 0.3406, 0.2354], ["O", 0.4587, 0.064, 0.4381], ["O", 0.8747, 0.3346, 0.445], ["O", 0.9484, 0.5815, 0.3763], ["Hf", 0.0999, 0.0723, 0.1909], ["Ti", 0.3135, 0.824, 0.7372], ["Ti", 0.5507, 0.9133, 0.8278], ["O", 0.4955, 0.9878, 0.0199], ["N", 0.0576, 0.2663, 0.7391], ["N", 0.8504, 0.2996, 0.0052], ["Ti", 0.7756, 0.6966, 0.9033], ["O", 0.8327, 0.6643, 0.0806], ["O", 0.5224, 0.2447, 0.9016], ["N", 0.1471, 0.3897, 0.52], ["Hf", 0.2848, 0.7607, 0.4646], ["O", 0.1183, 0.8552, 0.471], ["O", 0.7616, 0.0401, 0.4241], ["O", 0.0562, 0.9336, 0.0743], ["Ti", 0.0143, 0.3377, 0.1078], ["N", 0.5532, 0.6854, 0.1458], ["Hf", 0.6091, 0.1101, 0.3436], ["N", 0.5979, 0.3785, 0.1419], ["O", 0.1861, 0.0748, 0.8904], ["Hf", 0.916, 0.3805, 0.8344], ["N", 0.6442, 0.8183, 0.9498], ["O", 0.0563, 0.4002, 0.9516], ["O", 0.3735, 0.4877, 0.247], ["Ti", 0.8959, 0.1655, 0.3789], ["Ti", 0.7943, 0.1492, 0.9219], ["Ti", 0.0001, 0.33, 0.5652], ["Hf", 0.0658, 0.9386, 0.8852], ["N", 0.6664, 0.047, 0.8542], ["O", 0.1918, 0.8032, 0.8604], ["O", 0.3514, 0.8465, 0.3005], ["Ti", 0.7332, 0.859, 0.6029], ["O", 0.9367, 0.0697, 0.8836], ["Ti", 0.5962, 0.6302, 0.474], ["Ti", 0.8166, 0.9131, 0.3119], ["O", 0.7633, 0.5629, 0.5275], ["O", 0.313, 0.9203, 0.5715], ["O", 0.8729, 0.562, 0.8343], ["O", 0.2827, 0.3061, 0.8345], ["N", 0.1896, 0.6331, 0.3497], ["O", 0.0808, 0.6636, 0.0795], ["O", 0.9857, 0.2227, 0.2538], ["O", 0.9318, 0.8067, 0.9212], ["Ti", 0.9957, 0.7471, 0.4484], ["Hf", 0.3937, 0.6734, 0.2237], ["O", 0.8174, 0.0105, 0.651], ["O", 0.9885, 0.6811, 0.5996], ["O", 0.23, 0.5564, 0.8378], ["O", 0.2734, 0.0318, 0.1468], ["Ti", 0.818, 0.4827, 0.382], ["O", 0.3345, 0.6724, 0.0458], ["Hf", 0.4001, 0.5733, 0.7214], ["Ti", 0.1998, 0.6577, 0.9515], ["N", 0.8037, 0.2255, 0.7637], ["O", 0.5427, 0.573, 0.6164], ["Ti", 0.1591, 0.0411, 0.5219], ["O", 0.8166, 0.8992, 0.1324], ["N", 0.2889, 0.692, 0.6332], ["O", 0.5375, 0.1836, 0.6238], ["O", 0.6679, 0.5527, 0.3296], ["Ti", 0.7407, 0.2901, 0.1423], ["O", 0.7506, 0.2195, 0.2949], ["N", 0.4463, 0.7491, 0.8103], ["Ti", 0.6813, 0.1098, 0.7023], ["N", 0.0021, 0.1469, 0.5269], ["Ti", 0.2191, 0.4426, 0.3577], ["O", 0.9657, 0.7746, 0.2665], ["O", 0.8319, 0.4372, 0.2095], ["O", 0.0687, 0.9845, 0.6975], ["O", 0.8561, 0.8339, 0.4642], ["O", 0.3264, 0.3041, 0.3683], ["Ti", 0.5126, 0.1494, 0.0442], ["Ti", 0.0632, 0.6027, 0.2429], ["Ti", 0.4115, 0.3558, 0.9315], ["Ti", 0.4268, 0.2688, 0.5087], ["O", 0.9149, 0.4413, 0.6568], ["Hf", 0.6895, 0.5572, 0.1369], ["N", 0.1961, 0.0617, 0.3629], ["O", 0.9447, 0.0122, 0.2977], ["O", 0.4733, 0.1423, 0.2191], ["N", 0.6817, 0.1253, 0.0768], ["O", 0.3806, 0.2915, 0.0811], ["Ti", 0.3435, 0.0166, 0.288], ["Ti", 0.9526, 0.106, 0.696], ["O", 0.396, 0.9856, 0.7782], ["Ti", 0.4379, 0.0348, 0.6193], ["N", 0.5869, 0.949, 0.6547], ["N", 0.7617, 0.7462, 0.7211]]}, "structure_after_r2scan": {"lattice_angstrom": [[11.28, -0.109, 0.101], [-0.109, 10.943, -0.053], [0.101, -0.053, 10.921]], "sites_fractional": [["O", 0.5431, 0.2963, 0.3907], ["O", 0.625, 0.9504, 0.2616], ["N", 0.1068, 0.2107, 0.0715], ["O", 0.3765, 0.3947, 0.6192], ["N", 0.66, 0.5808, 0.9471], ["N", 0.2799, 0.1702, 0.5904], ["Ti", 0.9421, 0.7863, 0.1002], ["Ti", 0.861, 0.6063, 0.6601], ["Ti", 0.5278, 0.6749, 0.9687], ["O", 0.4494, 0.6771, 0.4089], ["Ti", 0.1393, 0.2235, 0.9019], ["O", 0.6686, 0.7927, 0.4512], ["N", 0.1134, 0.4363, 0.2331], ["Ti", 0.6521, 0.9334, 0.0879], ["Ti", 0.2278, 0.3129, 0.662], ["O", 0.4563, 0.5048, 0.8854], ["Ti", 0.4556, 0.3412, 0.2354], ["O", 0.445, 0.0747, 0.4408], ["O", 0.8779, 0.3369, 0.444], ["O", 0.9546, 0.5816, 0.3724], ["Hf", 0.0874, 0.0688, 0.1956], ["Ti", 0.3172, 0.827, 0.7438], ["Ti", 0.5535, 0.9134, 0.8279], ["O", 0.5009, 0.9839, 0.0232], ["N", 0.058, 0.2683, 0.7368], ["N", 0.8492, 0.2965, 0.0009], ["Ti", 0.7775, 0.6997, 0.8995], ["O", 0.834, 0.6556, 0.0823], ["O", 0.5169, 0.2416, 0.9003], ["N", 0.1489, 0.3912, 0.5187], ["Hf", 0.2886, 0.7655, 0.4672], ["O", 0.1252, 0.8534, 0.4751], ["O", 0.742, 0.0436, 0.4395], ["O", 0.0421, 0.9345, 0.0748], ["Ti", 0.0141, 0.3392, 0.1109], ["N", 0.5568, 0.681, 0.1444], ["Hf", 0.5989, 0.1159, 0.35], ["N", 0.6026, 0.367, 0.1392], ["O", 0.1798, 0.0701, 0.8868], ["Hf", 0.9185, 0.3834, 0.8354], ["N", 0.6469, 0.8188, 0.9489], ["O", 0.0529, 0.4019, 0.9549], ["O", 0.3819, 0.4898, 0.2539], ["Ti", 0.8875, 0.162, 0.3801], ["Ti", 0.7946, 0.148, 0.9169], ["Ti", 0.0027, 0.3305, 0.5625], ["Hf", 0.0575, 0.9341, 0.8824], ["N", 0.6593, 0.0556, 0.8454], ["O", 0.1904, 0.8053, 0.8619], ["O", 0.3488, 0.8529, 0.2969], ["Ti", 0.7366, 0.8604, 0.6021], ["O", 0.9332, 0.0671, 0.8824], ["Ti", 0.6041, 0.6387, 0.4629], ["Ti", 0.7863, 0.9114, 0.3321], ["O", 0.7669, 0.5655, 0.5239], ["O", 0.3117, 0.9259, 0.5777], ["O", 0.8723, 0.5644, 0.8329], ["O", 0.2764, 0.3032, 0.8386], ["N", 0.2037, 0.6298, 0.348], ["O", 0.0819, 0.6605, 0.0738], ["O", 0.9776, 0.2193, 0.2529], ["O", 0.9266, 0.8036, 0.9248], ["Ti", 0.9989, 0.7529, 0.4483], ["Hf", 0.3976, 0.6763, 0.225], ["O", 0.8167, 0.006, 0.6566], ["O", 0.9922, 0.6772, 0.5979], ["O", 0.2366, 0.5553, 0.8379], ["O", 0.2593, 0.033, 0.143], ["Ti", 0.8239, 0.4827, 0.3799], ["O", 0.3378, 0.673, 0.0494], ["Hf", 0.4066, 0.5757, 0.7178], ["Ti", 0.2071, 0.6594, 0.9529], ["N", 0.8082, 0.2254, 0.7568], ["O", 0.5477, 0.5885, 0.6097], ["Ti", 0.1603, 0.0413, 0.5271], ["O", 0.8017, 0.8758, 0.1571], ["N", 0.2971, 0.6945, 0.6354], ["O", 0.5391, 0.1829, 0.6216], ["O", 0.6709, 0.5491, 0.3276], ["Ti", 0.7437, 0.2844, 0.1434], ["O", 0.7458, 0.217, 0.2995], ["N", 0.4463, 0.7506, 0.8157], ["Ti", 0.6847, 0.1152, 0.6937], ["N", 0.9962, 0.1467, 0.5243], ["Ti", 0.2229, 0.442, 0.3573], ["O", 0.9935, 0.7687, 0.2645], ["O", 0.8336, 0.4325, 0.2071], ["O", 0.0641, 0.9833, 0.6937], ["O", 0.8712, 0.8468, 0.472], ["O", 0.3271, 0.3008, 0.3668], ["Ti", 0.5226, 0.1486, 0.0426], ["Ti", 0.0769, 0.6055, 0.2417], ["Ti", 0.4074, 0.353, 0.9298], ["Ti", 0.4192, 0.2656, 0.5066], ["O", 0.9155, 0.4405, 0.6548], ["Hf", 0.6909, 0.5521, 0.1331], ["N", 0.1879, 0.0614, 0.3638], ["O", 0.9234, 0.0087, 0.3023], ["O", 0.4708, 0.1425, 0.2164], ["N", 0.687, 0.117, 0.0753], ["O", 0.3793, 0.2981, 0.0835], ["Ti", 0.3328, 0.0225, 0.2802], ["Ti", 0.9513, 0.105, 0.6906], ["O", 0.4038, 0.9873, 0.783], ["Ti", 0.4453, 0.0331, 0.6215], ["N", 0.5851, 0.9414, 0.6473], ["N", 0.7635, 0.7462, 0.7187]]}, "run_times": ["r²SCAN and HSE06 on the channel's crystal in our DFT code (8 atoms): 26 s on 16 vCPUs (Intel Xeon).", "melt and quench of the insulator on the channel with PET-MAD, 10 runs (225 atoms): 526 to 1,577 s each on 16 vCPUs (AMD EPYC, Intel Xeon).", "r²SCAN relaxation of the stack in our DFT code, 10 runs (225 atoms): 147 to 500 s each on 16 vCPUs (Intel Xeon).", "melt, quench and vibrations of the glass with PET-MAD, on its energy's gradient, 6 runs (107 atoms): 3,685 to 4,934 s each on 4 vCPUs (AMD EPYC).", "r²SCAN relaxation of the glass in our DFT code, 5 runs (107 atoms): 174 to 924 s each on 16 vCPUs (AMD EPYC, Intel Xeon).", "levels of the glass in our DFT code, once with HSE06 and twice with dielectric-dependent PBE0, 5 runs (107 atoms): 332 to 350 s each on 16 vCPUs (AMD EPYC).", "r²SCAN relaxation of the glass in our DFT code, with no result: 297 s on 16 vCPUs (AMD EPYC)."]}